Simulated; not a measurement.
{"formula": "CrCo4Al5", "space_group": "P4/mmm", "property": "relaxed structure and formation energy", "method": {"name": "r²SCAN", "program": "dft", "known_error": "On magnetic metals in our tests, it missed measured formation enthalpies by 0.08 eV per atom and volumes by 2% on average. Its competing phases and elements may have used any of our builds. Put on one zero, their energies agreed within 0.13 meV per atom in nine of ten, but about one magnetic run in fifty ended in another state."}, "notes": ["A learned potential took the relaxation's first steps, and DFT finished it. No distortion of lower symmetry was looked for, except any that an order of spins or orbitals brings, so the crystal may be unstable against one.", "The hull is built from a list of measured and predicted phases of these elements, in the same method. Most of those were relaxed by a learned potential and then loosely by DFT, which in a few left the potential's cell as it was.", "In our tests the cohesive energies of 22 transition metals missed by 0.4 eV per atom on average, and a compound carries its elements' errors in proportion.", "The states at the Fermi level are averaged over about 0.1 eV.", "A label such as Co1 counts that element's sites, in the structure's order.", "The formation energy is relative to antiferromagnetic bcc Cr, ferromagnetic fcc Co (lower in r²SCAN than its usual form) and fcc Al.", "Our list of phases has no other structure of this formula, so none was compared.", "r²SCAN puts the magnetic metals Cr, Fe and Co too low in energy beside many of their compounds, so one that has been made can seem unstable, most of all where that element is among its competing phases. In our tests, the formation energies of CoSb, Co₂P, Zr₂Co, HfCo₂, FeGe, FeSi and Cr₃Si lay about 0.1 to 0.2 eV per atom above measured ones, but those of Pt's alloys with Cr or Fe (CrPt₃, FePt, FePt₃ and Fe₃Pt) lay about as far below.", "r²SCAN can give a metal moments that are too large, or that the real one lacks, and can choose the wrong order."], "values": {"formation_energy_eV_per_atom": -0.453, "energy_above_hull_meV_per_atom": 23, "cohesive_energy_eV_per_atom": 4.49, "band_gap_eV": 0.0, "states_at_fermi_level_per_eV_per_atom": 0.25, "unenhanced_sommerfeld_coefficient_mJ_per_K2_per_mol_of_atoms": 0.59, "density_g_per_cm3": 5.82, "volume_Å3_per_atom": 12.07, "magnetic_order": "antiferromagnetic", "kind_of_order_is_decided_in_this_method": true, "net_moment_μB_per_formula_unit": 0.0, "dimensions_of_bonding": 3, "is_polar": false, "nearest_neighbours_Å": {"Co–Al": 2.45, "Cr–Al": 2.73}, "neighbours": {"Cr": "8 Al at 2.73 Å and 4 Cr at 2.80 Å [cuboctahedron]", "Co1": "8 Al (4 at 2.45 and 4 at 2.46 Å) and 4 Co at 2.80 Å", "Co2": "8 Al (4 at 2.45 and 4 at 2.46 Å) and 4 Co at 2.80 Å", "Al1": "8 Co at 2.45 Å and 4 Al at 2.80 Å", "Al2": "4 Co at 2.45 Å, 4 Cr at 2.73 Å and 4 Al at 2.80 Å", "Al3": "8 Co at 2.46 Å and 4 Al at 2.80 Å"}, "shortest_distances_of_other_pairs_Å": {"Cr–Co": 3.32}, "lowest_mixture_of_other_formulas": [{"formula": "CoAl", "space_group": "Pm-3m", "share_of_atoms": 0.8, "formation_energy_eV_per_atom": -0.537, "structure_is_from": "the Materials Project"}, {"formula": "CrAl", "space_group": "Pm-3m", "share_of_atoms": 0.2, "formation_energy_eV_per_atom": -0.232, "structure_is_by_analogy": true}], "energy_above_that_mixture_meV_per_atom": 23}, "structure": {"cell": {"a": 2.802, "c": 15.37}, "sites": [["Cr", "1a", 0, 0, 0], ["Co", "2g", 0, 0, 0.2161], ["Co", "2g", 0, 0, 0.4058], ["Al", "1d", 0.5, 0.5, 0.5], ["Al", "2h", 0.5, 0.5, 0.1225], ["Al", "2h", 0.5, 0.5, 0.3114]], "relaxed_in": "r²SCAN", "before_relaxation": {"source": "a calculated one from the Alexandria database", "space_group": "P4/mmm", "cell": {"a": 2.86, "c": 14.687}, "sites": [["Cr", "1a", 0, 0, 0], ["Co", "2g", 0, 0, 0.2095], ["Co", "2g", 0, 0, 0.4033], ["Al", "1d", 0.5, 0.5, 0.5], ["Al", "2h", 0.5, 0.5, 0.1116], ["Al", "2h", 0.5, 0.5, 0.3055]]}}, "notes_on_the_results": {"notes": ["Its electrons could fill whole bands, but these overlap the next by at least 1.23 eV."]}, "run_times": {"relaxation_and_ground_state": ["The learned potential PET-OMat, first guess at the structure, which DFT may not use (10 atoms): 8 s on 4 vCPUs (Intel Xeon).", "r²SCAN single point, 10 runs (10 atoms): from 10 s (392 k-points, light settings) to 23 s (392 k-points, spin-polarised, light settings) on 4 vCPUs (AMD EPYC), summing to 2.8 min.", "r²SCAN single point, 18 runs (spin-polarised): from 8 s (20 atoms, 200 k-points, light settings) to 15 s (10 atoms, 864 k-points) on 16 vCPUs (AMD EPYC), summing to 3.2 min.", "r²SCAN relaxation, 7 runs (spin-polarised): from 10 s (10 atoms, 507 k-points, 5 steps) to 23 s (20 atoms, 243 k-points, 9 steps) on 16 vCPUs (AMD EPYC), summing to 2.1 min.", "r²SCAN single point with band energies (20 atoms, 392 k-points, bands at 111 k-points, spin-polarised): 24 s on 16 vCPUs (AMD EPYC).", "Together these used 1.7 vCPU-hours."]}}